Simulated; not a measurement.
{"material": "amorphous Al₅₂Hf₄₈ oxide", "family": "amorphous high-κ oxides", "design": {"base": "Hf", "second": "Al", "second_percent": 52, "third": null, "third_percent": 0, "fourth": null, "fourth_percent": 0, "nitrogen": 0}, "nominal_atomic_percent": {"Al": 18.98, "Hf": 17.52, "O": 63.5}, "method": "One cell of this glass, which learned potentials quenched from the melt and DFT then relaxed. One cell's values scatter about the glass's. Springs kept the hot anions from pairing. So fast a quench leaves more disorder than a real glass has, and the composition may really crystallise or unmix. VASP then calculated the cells in r²SCAN+rVV10 at one k-point, without spin. A learned potential proposes how the ions follow a strain or a field, and directions in which it slides are pinned. That can leave one cell's modulus a fifth too high. The moduli are Voigt's averages, an upper bound. Neighbours are counted within 1.32 times the cation's usual distance to its three nearest anions, and their means are over the cations. The mean bond length averages each kind of bond's median. The formation energy is from the elements' crystals and molecules, with no correction. The electrons' responses are plain r²SCAN's. The spectrum is of independent electrons on a finer mesh, with the empty bands raised by HSE06's shift. Tauc's line is fitted where α is 30,000 to 200,000 per cm, and no gap is given where it ends well below the cells' lowest transitions. The index is at 633 nm, from ε∞ in a finite field, with that spectrum's dispersion.", "check_against_measurements": {"summary": "Against measurements on dense films and bulk glasses of oxides and oxynitrides, this method's mean error, and its root-mean-square error in a change, were: density 1% low and 5% (45 cases); Young's modulus 18% low and 21% (29 cases); index 1% high and 3% (34 cases); dielectric constant κ 3% low and 37% (76 cases); Tauc gap 13% low and 23% (31 cases, and 1 with no value). Over amorphous materials of all sorts, they were 1% high and 2% for 50 bond lengths, and 1% high and 13% for 53 coordination numbers. No formation energy or thermal conductivity was compared.", "properties": {"density": {"bar": "met", "least_change_taken_as_resolved": "12%"}, "Young's modulus": {"bar": "missed, with an error in a change of 21% (23% among films), against a bar of 11% and 64% for predicting no change", "least_change_taken_as_resolved": "26%"}, "refractive index": {"bar": "missed, with an error in a change of 4.1% among films, against a bar of 3.5% and 19% for predicting no change", "least_change_taken_as_resolved": "7%"}, "dielectric constant κ": {"bar": "missed, with an error in a change of 37% (45% among films), against a bar of 15% and 90% for predicting no change", "least_change_taken_as_resolved": "57%"}, "Tauc gap": {"bar": "missed, with an error in a change of 23%, against a bar of 9% and 39% for predicting no change", "least_change_taken_as_resolved": "26%"}, "mean bond length": {"bar": "missed, with an error in a change of 2.7% among films, against a bar of 2% and 22% for predicting no change", "least_change_taken_as_resolved": "4%"}, "mean coordination number": {"bar": "missed, with an error in a change of 13% (15% among films), against a bar of 10% and 69% for predicting no change", "least_change_taken_as_resolved": "17%"}}}, "atoms_in_the_cell": {"Al": 18, "Hf": 17, "O": 61}, "density_g_per_cm3": 7.065, "youngs_modulus_gpa": 158.919, "mean_coordination": 5.8, "mean_bond_length_angstrom": 1.996, "formation_energy_ev_per_atom": -3.471, "static_dielectric_constant": 14.402, "refractive_index": 1.945, "tauc_gap_ev": 5.555, "bulk_modulus_gpa": 140.225, "shear_modulus_gpa": 60.605, "electronic_dielectric_constant": 3.693, "hse06_gap_between_levels_at_gamma_ev": 4.791, "failures": [], "structure_from_the_learned_potential": {"cubic_cell_side_angstrom": 10.209, "positions_angstrom": {"Al": [[4.17, 0.065, 9.806], [6.071, 6.089, 5.603], [9.362, 8.304, 7.901], [0.947, 0.583, 8.512], [7.85, 3.571, 4.215], [3.774, 5.493, 4.046], [6.522, 5.474, 2.69], [6.096, 8.323, 3.97], [8.054, 4.133, 7.631], [3.976, 3.296, 9.352], [6.093, 1.63, 7.952], [4.903, 1.024, 5.549], [8.617, 1.961, 2.316], [0.142, 3.437, 6.564], [6.244, 8.093, 0.972], [8.75, 8.407, 5.175], [1.54, 0.438, 5.285], [0.657, 3.436, 0.31]], "Hf": [[1.729, 0.943, 1.51], [1.083, 3.107, 3.794], [7.225, 3.711, 0.529], [3.536, 3.461, 6.195], [3.15, 8.33, 3.334], [3.843, 5.709, 0.735], [5.441, 0.947, 2.256], [6.41, 8.946, 7.308], [9.354, 8.837, 2.419], [5.727, 5.745, 8.458], [8.694, 1.051, 5.797], [8.57, 1.004, 9.625], [1.597, 8.046, 0.249], [3.285, 8.49, 6.835], [8.823, 6.57, 10.159], [1.429, 5.449, 8.432], [0.804, 6.538, 5.144]], "O": [[4.677, 4.973, 5.458], [1.38, 2.978, 1.828], [7.337, 2.71, 8.66], [2.586, 4.165, 10.048], [6.28, 7.263, 2.532], [9.883, 9.65, 9.18], [2.131, 6.679, 6.762], [8.437, 9.411, 6.777], [0.269, 7.241, 8.88], [1.818, 3.687, 7.314], [4.623, 7.191, 4.41], [6.63, 0.705, 6.392], [4.184, 4.488, 8.031], [7.18, 1.499, 1.152], [5.363, 9.566, 0.706], [1.712, 1.154, 3.535], [7.112, 5.24, 4.341], [5.436, 6.801, 10.203], [5.133, 7.156, 7.179], [5.178, 2.481, 6.689], [3.729, 1.243, 1.269], [8.412, 3.211, 6.032], [1.501, 9.181, 2.151], [9.106, 2.84, 0.507], [6.945, 0.201, 8.812], [4.87, 9.429, 3.2], [8.005, 8.343, 0.892], [0.248, 5.096, 10.137], [4.602, 1.686, 9.078], [0.398, 4.624, 5.164], [1.124, 1.826, 9.802], [4.636, 5.219, 2.507], [7.781, 5.516, 1.373], [9.365, 3.424, 3.163], [3.112, 1.447, 5.738], [9.685, 7.467, 3.889], [2.261, 8.928, 5.015], [5.2, 1.71, 3.982], [5.247, 4.173, 0.051], [2.351, 9.866, 9.906], [0.013, 7.375, 1.258], [4.477, 9.314, 8.328], [2.739, 6.709, 9.398], [0.476, 2.019, 5.521], [7.723, 9.182, 3.675], [6.81, 3.583, 2.515], [7.764, 7.637, 8.538], [4.821, 9.422, 5.851], [9.629, 0.592, 1.663], [9.708, 7.418, 6.387], [7.939, 1.687, 3.992], [3.144, 7.419, 1.487], [2.292, 6.479, 3.758], [6.972, 7.719, 5.502], [6.863, 5.202, 6.924], [2.818, 3.946, 4.294], [7.622, 5.081, 9.212], [9.656, 1.551, 7.815], [9.755, 4.622, 7.724], [1.729, 9.938, 7.19], [9.947, 9.932, 4.864]]}}, "structure_relaxed_by_dft": {"cubic_cell_side_angstrom": 10.186, "positions_angstrom": {"Al": [[4.174, 0.057, 9.69], [6.113, 6.024, 5.63], [9.386, 8.292, 7.865], [1.0, 0.568, 8.478], [7.833, 3.556, 4.228], [3.723, 5.506, 4.068], [6.493, 5.495, 2.723], [5.94, 8.405, 4.12], [8.059, 4.11, 7.639], [3.953, 3.272, 9.337], [6.135, 1.638, 7.93], [4.952, 1.025, 5.521], [8.591, 1.997, 2.292], [0.154, 3.276, 6.648], [6.173, 8.079, 1.081], [8.689, 8.321, 5.157], [1.584, 0.416, 5.274], [0.661, 3.473, 0.327]], "Hf": [[1.738, 0.979, 1.494], [1.08, 3.086, 3.812], [7.198, 3.734, 0.54], [3.566, 3.441, 6.188], [3.064, 8.315, 3.25], [3.796, 5.694, 0.738], [5.401, 0.966, 2.211], [6.448, 8.916, 7.331], [9.316, 8.864, 2.49], [5.711, 5.724, 8.484], [8.678, 1.0, 5.7], [8.609, 1.036, 9.626], [1.563, 8.055, 0.181], [3.373, 8.374, 6.654], [8.784, 6.607, 10.176], [1.436, 5.41, 8.391], [0.757, 6.444, 5.11]], "O": [[4.693, 4.972, 5.44], [1.374, 2.997, 1.842], [7.359, 2.719, 8.671], [2.554, 4.136, 10.016], [6.18, 7.285, 2.666], [9.901, 9.627, 9.155], [2.142, 6.607, 6.688], [8.47, 9.376, 6.728], [0.279, 7.219, 8.839], [1.849, 3.592, 7.327], [4.435, 7.239, 4.514], [6.652, 0.698, 6.398], [4.172, 4.468, 8.011], [7.154, 1.527, 1.123], [5.319, 9.548, 0.663], [1.746, 1.15, 3.522], [7.125, 5.219, 4.36], [5.424, 6.79, 0.048], [5.125, 7.128, 7.187], [5.24, 2.497, 6.65], [3.717, 1.345, 1.217], [8.388, 3.158, 6.031], [1.482, 9.198, 2.099], [9.088, 2.886, 0.542], [6.992, 0.213, 8.794], [4.756, 9.422, 3.117], [7.929, 8.349, 0.973], [0.26, 5.141, 10.147], [4.615, 1.686, 9.017], [0.395, 4.536, 5.237], [1.064, 1.828, 9.787], [4.602, 5.244, 2.525], [7.709, 5.566, 1.388], [9.348, 3.422, 3.185], [3.159, 1.406, 5.747], [9.596, 7.377, 3.861], [2.261, 8.911, 4.973], [5.19, 1.708, 3.946], [5.22, 4.181, 0.044], [2.372, 9.877, 9.832], [10.183, 7.44, 1.252], [4.49, 9.341, 8.173], [2.736, 6.684, 9.35], [0.48, 1.937, 5.492], [7.631, 9.191, 3.761], [6.795, 3.602, 2.52], [7.771, 7.653, 8.529], [4.974, 9.361, 5.681], [9.585, 0.617, 1.638], [9.688, 7.358, 6.369], [7.901, 1.685, 3.95], [3.091, 7.41, 1.433], [2.215, 6.44, 3.693], [6.956, 7.644, 5.536], [6.857, 5.165, 6.957], [2.81, 3.942, 4.315], [7.623, 5.094, 9.213], [9.694, 1.578, 7.761], [9.763, 4.538, 7.756], [1.719, 9.873, 7.132], [9.912, 9.847, 4.704]]}}, "run_times": ["melt and quench on the learned potential PET-MAD-S 1.6, 6 runs (96 to 104 atoms): 3,528 to 4,464 s each on 4 vCPUs (Intel Xeon).", "r²SCAN+rVV10 relaxation in VASP, 6 runs (96 to 104 atoms): 186 to 567 s each on 16 vCPUs (AMD EPYC, Intel Xeon).", "r²SCAN response to a field in VASP, 4 runs (96 to 104 atoms): 713 to 1,488 s each on 16 vCPUs (AMD EPYC, Intel Xeon).", "r²SCAN+rVV10 force constants in VASP, 4 runs (96 to 104 atoms): 436 to 509 s each on 16 vCPUs (Intel Xeon).", "r²SCAN+rVV10 elastic constants in VASP, 6 runs (96 to 104 atoms): 634 to 1,159 s each on 16 vCPUs (AMD EPYC, Intel Xeon).", "HSE06 levels in VASP, 4 runs (96 to 104 atoms): 112 to 188 s each on 16 vCPUs (AMD EPYC, Intel Xeon).", "r²SCAN optical spectrum in VASP, 4 runs (96 to 104 atoms): 431 to 825 s each on 16 vCPUs (AMD EPYC, Intel Xeon)."]}